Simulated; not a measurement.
{"formula": "LaRh2O6", "space_group": "P-31m", "property": "a calculation that gave no result", "of": {"calculation": "a fit to the energies of spin orders", "settings": {"transition": "Néel"}}, "method": {"name": "a fit to the energies of spin orders, for the crystal as relaxed in r²SCAN", "program": "The DFT code for the ground state"}, "notes": ["The remaining notes are on the crystal's structure and ground state.", "r²SCAN can choose the wrong magnetic order, or give one to a crystal that really has none."], "caution": "Some of these results are doubtful; see the notes after them.", "structure": {"cell": {"a": 5.188, "c": 5.146}, "sites": [["La", "1a", 0, 0, 0], ["Rh", "2d", "1/3", "2/3", 0.5], ["O", "6k", 0.3691, 0, 0.2916]], "relaxed_in": "r²SCAN", "starting_structure": "a calculated one from the Alexandria database"}, "ground_state": {"method": "r²SCAN", "program": "dft", "energy_above_hull_meV_per_atom": 62, "magnetic_order": "antiferromagnetic"}, "notes_on_the_results": {"notes": ["Those differ slightly, which adds to the error of any difference between the runs, and can by itself fail a check.", "The calculation in r²SCAN gave no ordering temperature. The couplings were to be fitted to the energies of collinear orders. 13 runs were made, in cells of up to 18 atoms, of which 6 are left out, for moments that changed their sizes or directions. The k-meshes have 72 to 216 points. That leaves too few to fix the couplings, so there are no values. Spins that turn over or change size with their order don't follow a Heisenberg model.", "The remaining notes are on the crystal's structure and ground state.", "Without a U, the gap in r²SCAN of a compound with moments on an open d shell can be several times too narrow.", "The ground state leaves out spin–orbit coupling, which is strong on Rh, and can change or remove the moments, and with them the order and any gap."]}, "run_times": {"this_calculation": ["r²SCAN single point, 5 runs (spin-polarised): from 14 s (9 atoms, 6×6×6 k-mesh) to 18 s (18 atoms, 108 k-points) on 4 vCPUs (AMD EPYC), summing to 83 s.", "r²SCAN single point, 9 runs (18 atoms, spin-polarised): from 7 s (90 k-points) to 15 s (72 k-points) on 16 vCPUs (AMD EPYC), summing to 89 s.", "r²SCAN single point, 3 runs (spin-polarised): from 86 s (9 atoms, 6×6×6 k-mesh) to 2.4 min (18 atoms, 108 k-points) on 4 vCPUs (AMD EPYC), summing to 6.0 min.", "Together these used 53 vCPU-minutes."]}}